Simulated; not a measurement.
{"material": "amorphous Al₂O₃ on monolayer WS₂", "family": "amorphous insulators on monolayer channels", "design": {"channel": "WS2", "host": "Al", "guest": null, "share": 0.3, "nitrogen": 0}, "what": "one periodic stack of amorphous Al₂O₃ and monolayer WS₂, with two interfaces", "formula": "Al54W12H8O85S24", "method": "A stack is periodic, with one perfect trigonal prismatic sheet of 12 formula units between the two faces of a film of the insulator. The film was melted and quenched alone by the learned potential PET-MAD, with every mass set to 25 u, and four hydrogens on each face, which extra anions balance (two H₂O in an oxide). Restraints kept it within 21 Å, the anions apart, and each hydrogen on an anion near its face. That potential, with D3's dispersion, laid the sheet on the film and set the stack's height. Then r²SCAN+rVV10 relaxed its atoms for up to about eight steps at Γ, and r²SCAN at one other k-point lined up the sheet and the film's middle by the potentials at their atoms. The insulator's edges are medians over 6 cells of the glass alone, which PET-MAD quenched and r²SCAN relaxed. They are from PBE0 with 1/ε∞ of exact exchange, in one snapshot of PET-MAD's zero-point and 300 K vibrations. The sheet is cut from the 2H crystal, as r²SCAN+rVV10 relaxes that. Its edges are the free sheet's in HSE06, each moved as spin–orbit coupling moves r²SCAN's. The code is our DFT code, but for the crystal, the spin–orbit shifts and the glass's ε∞, which are VASP's.", "check_against_measurements": {"summary": "This method failed its check, against 20 barriers for holes by photoemission on MoS₂ and WS₂ of one or more layers. A change of insulator was 1.31 eV off (root mean square), where 0.5 was allowed and predicting no change gives 1.28. The values were 1.0 eV off, and the worst, one each of TiO₂ and ZnO, 2.5 eV. Three changes of channel on silica were 0.95 eV off, against 0.57. Six conduction edges by internal photoemission were from 0.4 eV too low to 1.4 eV too high. These figures are from before hydrogen was tethered to the anions in the melt. The channel's gap, which the barrier for electrons subtracts, is unchecked, as are the density, the permittivity and the bonds.", "properties": {}}, "caveats": ["The barriers rest on the dipoles of the film's faces, which the potential and the assumed amount of hydrogen set, and the standard errors leave that out. The potential feels no long-range field, and nothing keeps a film unpolarised. So a stack's barriers are for the film's middle, between faces whose own can differ by 2 eV. An insulator that is grown on a sheet may meet it quite differently, and its screening of the sheet's gap isn't included.", "A stack has a gap if r²SCAN gives it over 0.3 eV at its one k-point. The others are averaged in, and the mean is unsound if they are the majority.", "By our own rule, a cell is partly crystallised if its cations' strongest Bragg peak is over half a perfect crystal's. Glassy ones have 0.15 to 0.4 of it, and some lie between.", "The hybrid's gaps of these glasses can miss those of real films by about 2 eV either way. Silica's is 9.9 eV against a measured 8.9 (Afanas'ev and Stesmans, 2000).", "The quick quench leaves defects in some films, such as molecules of water, or silicon with under four anions."], "against_photoemission": "In this design's mean, the barrier for holes is 0.54 eV above one group's measured value.", "this_stack": {"electron_barrier_ev": 1.848, "hole_barrier_ev": 3.312, "r2scan_gap_at_one_k_point_ev": 2.442}, "mean_of_all_stacks": {"electron_barrier_ev": 1.828, "hole_barrier_ev": 3.332, "percent_with_a_gap": 100.0}, "partly_crystallised": false, "strongest_bragg_peak_of_the_cations": 0.205, "closest_pair_across_without_hydrogen": {"atoms": "S–O", "angstrom": 2.93}, "hydrogens_on_no_anion": 0, "quench_ps": 14.7, "structure_from_learned_potential": {"lattice_angstrom": [[10.97, 0.0, 0.0], [-5.485, 9.5, 0.0], [0.0, 0.0, 25.115]], "sites_fractional": [["W", 0.164, 0.6778, 0.057], ["S", 0.8297, 0.3432, 0.994], ["S", 0.83, 0.345, 0.1184], ["W", 0.3309, 0.0097, 0.0569], ["S", 0.9982, 0.6787, 0.9942], ["S", 0.996, 0.6775, 0.1186], ["W", 0.164, 0.1787, 0.0566], ["S", 0.8309, 0.8459, 0.9947], ["S", 0.8301, 0.844, 0.1189], ["W", 0.3306, 0.5107, 0.0567], ["S", 0.9965, 0.177, 0.9943], ["S", 0.9972, 0.1781, 0.1189], ["W", 0.4964, 0.8434, 0.0573], ["S", 0.1639, 0.5111, 0.9945], ["S", 0.1637, 0.5106, 0.1189], ["W", 0.496, 0.3428, 0.0563], ["S", 0.164, 0.0106, 0.9949], ["S", 0.1639, 0.0114, 0.1182], ["W", 0.6638, 0.6792, 0.056], ["S", 0.3309, 0.3445, 0.9943], ["S", 0.3315, 0.3444, 0.1188], ["W", 0.83, 0.0111, 0.0571], ["S", 0.4969, 0.6777, 0.9943], ["S", 0.4977, 0.6772, 0.119], ["W", 0.6633, 0.177, 0.0567], ["S", 0.3305, 0.8429, 0.9952], ["S", 0.33, 0.8442, 0.1197], ["W", 0.8316, 0.5111, 0.0557], ["S", 0.4964, 0.1763, 0.9944], ["S", 0.4967, 0.1769, 0.1187], ["W", 0.9963, 0.8438, 0.0566], ["S", 0.6632, 0.5104, 0.9943], ["S", 0.6649, 0.5128, 0.1167], ["W", 0.9968, 0.3439, 0.0566], ["S", 0.6627, 0.01, 0.9948], ["S", 0.663, 0.0112, 0.1193], ["Al", 0.493, 0.427, 0.4751], ["Al", 0.1747, 0.1282, 0.8316], ["O", 0.9272, 0.9809, 0.5726], ["O", 0.3278, 0.8298, 0.5996], ["O", 0.049, 0.4921, 0.6098], ["O", 0.5683, 0.8446, 0.2883], ["Al", 0.8636, 0.2511, 0.4539], ["O", 0.5991, 0.3772, 0.4284], ["O", 0.262, 0.8186, 0.4455], ["O", 0.0665, 0.4386, 0.7978], ["Al", 0.7712, 0.434, 0.7157], ["O", 0.0619, 0.3173, 0.7026], ["O", 0.5494, 0.6551, 0.6371], ["O", 0.7274, 0.8276, 0.3672], ["Al", 0.5115, 0.6528, 0.5674], ["O", 0.5107, 0.3502, 0.7745], ["Al", 0.7211, 0.6717, 0.6491], ["Al", 0.1331, 0.0072, 0.4869], ["Al", 0.502, 0.3878, 0.8422], ["O", 0.5908, 0.2938, 0.8652], ["O", 0.1726, 0.2797, 0.5962], ["Al", 0.9128, 0.8918, 0.7405], ["Al", 0.9358, 0.5931, 0.3344], ["Al", 0.9555, 0.1409, 0.5425], ["Al", 0.9777, 0.5352, 0.786], ["O", 0.8512, 0.8327, 0.6748], ["O", 0.2817, 0.0212, 0.5255], ["Al", 0.81, 0.2471, 0.3293], ["O", 0.3912, 0.8761, 0.3609], ["Al", 0.4054, 0.5859, 0.6827], ["O", 0.7732, 0.6568, 0.5854], ["O", 0.5327, 0.8183, 0.4451], ["O", 0.0486, 0.338, 0.5239], ["O", 0.5904, 0.5704, 0.3095], ["O", 0.5779, 0.8363, 0.5593], ["O", 0.7972, 0.7683, 0.7902], ["Al", 0.083, 0.4853, 0.392], ["O", 0.2902, 0.0372, 0.3337], ["O", 0.3238, 0.5732, 0.5629], ["Al", 0.4641, 0.1271, 0.4993], ["O", 0.8108, 0.6861, 0.8982], ["O", 0.0767, 0.8986, 0.7443], ["O", 0.8781, 0.1374, 0.3317], ["Al", 0.7234, 0.2326, 0.6204], ["Al", 0.076, 0.4763, 0.6784], ["Al", 0.501, 0.951, 0.303], ["O", 0.0781, 0.763, 0.3199], ["O", 0.0614, 0.9374, 0.8474], ["O", 0.8446, 0.611, 0.2775], ["O", 0.8824, 0.036, 0.7505], ["Al", 0.1663, 0.8687, 0.8028], ["O", 0.7701, 0.2857, 0.4013], ["O", 0.6164, 0.1258, 0.3296], ["O", 0.2195, 0.2471, 0.3808], ["Al", 0.1989, 0.8651, 0.5684], ["Al", 0.6806, 0.4702, 0.5511], ["O", 0.2615, 0.5831, 0.3973], ["O", 0.05, 0.1951, 0.8434], ["Al", 0.8404, 0.7507, 0.5222], ["O", 0.2875, 0.0587, 0.7974], ["Al", 0.1702, 0.0807, 0.3619], ["O", 0.6949, 0.264, 0.6891], ["O", 0.019, 0.8234, 0.4982], ["O", 0.3538, 0.401, 0.6834], ["O", 0.5651, 0.0723, 0.6252], ["Al", 0.911, 0.7678, 0.8439], ["O", 0.3378, 0.2411, 0.8661], ["Al", 0.7211, 0.0208, 0.7695], ["O", 0.0985, 0.8925, 0.2376], ["Al", 0.4175, 0.1236, 0.8529], ["Al", 0.5237, 0.0981, 0.6918], ["Al", 0.2222, 0.0759, 0.7286], ["Al", 0.5005, 0.9364, 0.5797], ["Al", 0.6217, 0.5003, 0.3741], ["O", 0.5506, 0.5643, 0.8476], ["O", 0.7886, 0.5748, 0.4958], ["Al", 0.6085, 0.6979, 0.8007], ["Al", 0.231, 0.9012, 0.2846], ["O", 0.1764, 0.9967, 0.4217], ["Al", 0.0, 0.9486, 0.6291], ["Al", 0.2253, 0.3917, 0.5425], ["Al", 0.3126, 0.9626, 0.3973], ["O", 0.5501, 0.5687, 0.4223], ["O", 0.0842, 0.8594, 0.6133], ["O", 0.5459, 0.5326, 0.5355], ["Al", 0.8569, 0.9753, 0.3268], ["O", 0.6782, 0.5191, 0.6907], ["O", 0.0288, 0.3198, 0.4217], ["O", 0.3283, 0.9704, 0.8909], ["O", 0.1676, 0.1923, 0.7652], ["Al", 0.0957, 0.7154, 0.4741], ["O", 0.8526, 0.2097, 0.5895], ["Al", 0.4612, 0.9072, 0.7894], ["Al", 0.0145, 0.2256, 0.7723], ["O", 0.284, 0.8062, 0.7874], ["O", 0.7997, 0.2834, 0.2554], ["Al", 0.952, 0.8108, 0.2834], ["Al", 0.219, 0.6393, 0.5925], ["O", 0.7642, 0.3929, 0.5901], ["Al", 0.9263, 0.3841, 0.5577], ["O", 0.5434, 0.0258, 0.5185], ["Al", 0.5871, 0.2301, 0.3804], ["O", 0.1363, 0.6886, 0.5389], ["O", 0.3771, 0.1102, 0.696], ["O", 0.0762, 0.1299, 0.488], ["O", 0.0127, 0.9689, 0.3299], ["O", 0.9635, 0.5228, 0.7133], ["O", 0.8107, 0.5787, 0.3835], ["Al", 0.3665, 0.7569, 0.412], ["O", 0.26, 0.6035, 0.6683], ["Al", 0.159, 0.2745, 0.4394], ["O", 0.5965, 0.8566, 0.8039], ["O", 0.4613, 0.109, 0.4281], ["Al", 0.6904, 0.2528, 0.8189], ["O", 0.5679, 0.9876, 0.7291], ["O", 0.8097, 0.1907, 0.7981], ["O", 0.3788, 0.9274, 0.2543], ["Al", 0.5044, 0.4439, 0.7236], ["Al", 0.6634, 0.4764, 0.2762], ["Al", 0.6463, 0.7513, 0.4272], ["O", 0.0069, 0.5716, 0.4313], ["O", 0.7433, 0.8155, 0.4866], ["O", 0.5375, 0.0774, 0.8188], ["O", 0.6255, 0.3639, 0.2231], ["Al", 0.807, 0.4731, 0.443], ["O", 0.8102, 0.8436, 0.2716], ["O", 0.1144, 0.0883, 0.6724], ["Al", 0.6426, 0.7482, 0.3026], ["O", 0.607, 0.3597, 0.331], ["O", 0.7896, 0.422, 0.7864], ["O", 0.5112, 0.6118, 0.7408], ["O", 0.3074, 0.3749, 0.4831], ["Al", 0.1746, 0.2683, 0.6646], ["O", 0.5287, 0.3031, 0.5222], ["O", 0.8118, 0.0929, 0.4891], ["O", 0.8398, 0.3685, 0.4948], ["Al", 0.6495, 0.9322, 0.4971], ["O", 0.9674, 0.4486, 0.3351], ["O", 0.0122, 0.6903, 0.8178], ["H", 0.6456, 0.4011, 0.1875], ["H", 0.8854, 0.3474, 0.237], ["H", 0.1146, 0.947, 0.2055], ["H", 0.7228, 0.2995, 0.2403], ["H", 0.1423, 0.4747, 0.8232], ["H", 0.7099, 0.6364, 0.892], ["H", 0.2592, 0.9629, 0.9162], ["H", 0.9909, 0.1813, 0.8736]]}, "structure_after_r2scan": {"lattice_angstrom": [[10.97, 0.0, 0.0], [-5.485, 9.5, 0.0], [0.0, 0.0, 25.115]], "sites_fractional": [["W", 0.1364, 0.6779, 0.055], ["S", 0.8032, 0.3442, 0.9909], ["S", 0.8036, 0.3454, 0.1156], ["W", 0.3035, 0.0104, 0.0543], ["S", 0.9722, 0.6788, 0.9915], ["S", 0.968, 0.6774, 0.1166], ["W", 0.1367, 0.1791, 0.0536], ["S", 0.8035, 0.8468, 0.9913], ["S", 0.8027, 0.8447, 0.1164], ["W", 0.3036, 0.5116, 0.0541], ["S", 0.9694, 0.178, 0.9912], ["S", 0.9702, 0.1787, 0.1164], ["W", 0.4699, 0.8447, 0.0548], ["S", 0.137, 0.5124, 0.9917], ["S", 0.1364, 0.5104, 0.1168], ["W", 0.4687, 0.3437, 0.0533], ["S", 0.1367, 0.0111, 0.9916], ["S", 0.1359, 0.0115, 0.1158], ["W", 0.6367, 0.6796, 0.0532], ["S", 0.3028, 0.3456, 0.9911], ["S", 0.3035, 0.3446, 0.1163], ["W", 0.8031, 0.0118, 0.0542], ["S", 0.4692, 0.679, 0.9914], ["S", 0.4706, 0.678, 0.1166], ["W", 0.636, 0.1779, 0.0537], ["S", 0.303, 0.8425, 0.9928], ["S", 0.3032, 0.8446, 0.1176], ["W", 0.8037, 0.5119, 0.0529], ["S", 0.4687, 0.1763, 0.9913], ["S", 0.4695, 0.1778, 0.1163], ["W", 0.9687, 0.844, 0.0537], ["S", 0.6354, 0.511, 0.9909], ["S", 0.6365, 0.5127, 0.1146], ["W", 0.9701, 0.3449, 0.0537], ["S", 0.6358, 0.0107, 0.9916], ["S", 0.6368, 0.0125, 0.1169], ["Al", 0.4997, 0.4258, 0.4757], ["Al", 0.1804, 0.1311, 0.8315], ["O", 0.9345, 0.9852, 0.5741], ["O", 0.3347, 0.8293, 0.6007], ["O", 0.055, 0.493, 0.6107], ["O", 0.5718, 0.8402, 0.2886], ["Al", 0.8707, 0.2504, 0.4545], ["O", 0.6046, 0.3751, 0.4281], ["O", 0.2691, 0.8172, 0.4458], ["O", 0.0751, 0.4405, 0.7988], ["Al", 0.7785, 0.4349, 0.718], ["O", 0.0682, 0.318, 0.7032], ["O", 0.5565, 0.6539, 0.6379], ["O", 0.7344, 0.8268, 0.3676], ["Al", 0.518, 0.6518, 0.5684], ["O", 0.521, 0.3516, 0.776], ["Al", 0.7287, 0.6714, 0.65], ["Al", 0.1376, 0.0047, 0.4876], ["Al", 0.5094, 0.3882, 0.8436], ["O", 0.595, 0.2911, 0.8666], ["O", 0.184, 0.2823, 0.5978], ["Al", 0.9213, 0.8922, 0.741], ["Al", 0.9445, 0.5938, 0.3358], ["Al", 0.9613, 0.1416, 0.5432], ["Al", 0.9872, 0.5385, 0.788], ["O", 0.8587, 0.8329, 0.6754], ["O", 0.2871, 0.0189, 0.5259], ["Al", 0.8165, 0.2455, 0.3302], ["O", 0.3982, 0.8756, 0.3613], ["Al", 0.4126, 0.5854, 0.6838], ["O", 0.7796, 0.656, 0.586], ["O", 0.5405, 0.8187, 0.4453], ["O", 0.056, 0.3372, 0.5253], ["O", 0.5983, 0.5696, 0.31], ["O", 0.5839, 0.8353, 0.56], ["O", 0.804, 0.7676, 0.7902], ["Al", 0.091, 0.4844, 0.3925], ["O", 0.2979, 0.0378, 0.3343], ["O", 0.3306, 0.5732, 0.563], ["Al", 0.4695, 0.1252, 0.4999], ["O", 0.8157, 0.6901, 0.8987], ["O", 0.0842, 0.8983, 0.7461], ["O", 0.8842, 0.1355, 0.3319], ["Al", 0.7307, 0.2327, 0.6216], ["Al", 0.0826, 0.4776, 0.6794], ["Al", 0.5079, 0.9497, 0.3032], ["O", 0.087, 0.7632, 0.3208], ["O", 0.0651, 0.9422, 0.8479], ["O", 0.8534, 0.6111, 0.2786], ["O", 0.8901, 0.0366, 0.751], ["Al", 0.1786, 0.8735, 0.8075], ["O", 0.7768, 0.2838, 0.4019], ["O", 0.6233, 0.1243, 0.3302], ["O", 0.2266, 0.2461, 0.3815], ["Al", 0.2063, 0.8646, 0.5695], ["Al", 0.6853, 0.468, 0.5521], ["O", 0.2693, 0.5827, 0.3972], ["O", 0.0581, 0.2001, 0.8436], ["Al", 0.8452, 0.7458, 0.5223], ["O", 0.2949, 0.0635, 0.7967], ["Al", 0.1772, 0.0798, 0.3627], ["O", 0.7019, 0.2659, 0.6901], ["O", 0.0233, 0.8205, 0.498], ["O", 0.3611, 0.4011, 0.6849], ["O", 0.5733, 0.0717, 0.6266], ["Al", 0.9181, 0.7707, 0.8445], ["O", 0.3439, 0.2409, 0.8669], ["Al", 0.7293, 0.0209, 0.7703], ["O", 0.1058, 0.8944, 0.2387], ["Al", 0.4206, 0.1224, 0.8525], ["Al", 0.5308, 0.0992, 0.6928], ["Al", 0.2282, 0.0742, 0.729], ["Al", 0.5074, 0.9362, 0.581], ["Al", 0.6292, 0.4995, 0.3746], ["O", 0.5571, 0.5648, 0.8487], ["O", 0.7923, 0.5708, 0.4963], ["Al", 0.6161, 0.6979, 0.8014], ["Al", 0.2389, 0.9017, 0.2851], ["O", 0.1831, 0.9954, 0.4224], ["Al", 0.0063, 0.9493, 0.6296], ["Al", 0.2333, 0.3908, 0.5435], ["Al", 0.319, 0.9614, 0.3978], ["O", 0.5581, 0.5684, 0.4228], ["O", 0.0883, 0.8587, 0.6127], ["O", 0.5515, 0.5312, 0.5362], ["Al", 0.8645, 0.974, 0.3274], ["O", 0.6861, 0.5198, 0.6921], ["O", 0.0361, 0.3192, 0.4225], ["O", 0.3078, 0.9551, 0.8829], ["O", 0.1746, 0.1948, 0.765], ["Al", 0.103, 0.7145, 0.4748], ["O", 0.8594, 0.2101, 0.5902], ["Al", 0.469, 0.9064, 0.7901], ["Al", 0.0214, 0.227, 0.7724], ["O", 0.2919, 0.8084, 0.7875], ["O", 0.8105, 0.2885, 0.2566], ["Al", 0.9593, 0.8102, 0.2843], ["Al", 0.2263, 0.6387, 0.5935], ["O", 0.7696, 0.3913, 0.5903], ["Al", 0.9332, 0.3843, 0.5585], ["O", 0.5496, 0.0249, 0.5196], ["Al", 0.5934, 0.2286, 0.3809], ["O", 0.1442, 0.6889, 0.5396], ["O", 0.3838, 0.1113, 0.696], ["O", 0.0822, 0.1287, 0.4881], ["O", 0.0194, 0.9668, 0.3312], ["O", 0.971, 0.5241, 0.7151], ["O", 0.8182, 0.578, 0.3844], ["Al", 0.3739, 0.7564, 0.4123], ["O", 0.2674, 0.603, 0.6686], ["Al", 0.1659, 0.2731, 0.44], ["O", 0.6044, 0.8565, 0.8046], ["O", 0.468, 0.1074, 0.4287], ["Al", 0.6969, 0.2515, 0.8206], ["O", 0.5764, 0.9904, 0.7305], ["O", 0.8148, 0.1896, 0.7995], ["O", 0.386, 0.9271, 0.2546], ["Al", 0.5116, 0.4434, 0.7248], ["Al", 0.6718, 0.4766, 0.2764], ["Al", 0.6538, 0.7508, 0.4278], ["O", 0.0143, 0.5704, 0.4318], ["O", 0.7499, 0.814, 0.4874], ["O", 0.5423, 0.0749, 0.8214], ["O", 0.6337, 0.3679, 0.2221], ["Al", 0.8137, 0.4713, 0.4436], ["O", 0.8175, 0.8433, 0.2722], ["O", 0.1203, 0.0872, 0.6733], ["Al", 0.6494, 0.747, 0.3029], ["O", 0.6176, 0.3597, 0.331], ["O", 0.7986, 0.4221, 0.7886], ["O", 0.5182, 0.6114, 0.7419], ["O", 0.314, 0.3741, 0.4835], ["Al", 0.1823, 0.2681, 0.6661], ["O", 0.5346, 0.3017, 0.5221], ["O", 0.8177, 0.0921, 0.4895], ["O", 0.8478, 0.3679, 0.4952], ["Al", 0.6557, 0.9315, 0.498], ["O", 0.9747, 0.4481, 0.3361], ["O", 0.0207, 0.6931, 0.8207], ["H", 0.6505, 0.4054, 0.1866], ["H", 0.8977, 0.3628, 0.2422], ["H", 0.1204, 0.9484, 0.2066], ["H", 0.7326, 0.2997, 0.2402], ["H", 0.1477, 0.4721, 0.8255], ["H", 0.715, 0.6397, 0.8915], ["H", 0.2454, 0.951, 0.9107], ["H", 0.9954, 0.1823, 0.873]]}, "definitions": "The barrier for holes is the channel's valence edge less the insulator's, and that for electrons is the insulator's conduction edge less the channel's. By our own rule, the glass's valence edge passes over one filled level for every 20 anions, which in oxides usually puts it 0.2 to 0.7 eV under the highest, and with nitrogen can put it further. Its conduction edge passes over up to as many empty levels that are spread over fewer than ten atoms.", "run_times": ["r²SCAN and HSE06 on the channel in our DFT code, 2 runs (3 to 12 atoms): 22 to 28 s each on 16 vCPUs (AMD EPYC, Intel Xeon).", "melt, quench and vibrations of the glass with PET-MAD, 6 runs (125 atoms): 1,840 to 2,189 s each on 4 vCPUs (Intel Xeon).", "r²SCAN relaxation of the glass in our DFT code, 6 runs (125 atoms): 111 to 282 s each on 16 vCPUs (AMD EPYC, Intel Xeon).", "levels of the glass in our DFT code, once with HSE06 and twice with dielectric-dependent PBE0, 6 runs (125 atoms): 141 to 354 s each on 16 vCPUs (AMD EPYC, Intel Xeon).", "melt and quench of the film with PET-MAD, 16 runs (147 atoms): 1,291 to 2,036 s each on 4 vCPUs (AMD EPYC, Intel Xeon).", "relaxation of the sheet on the film with PET-MAD and D3, 16 runs (183 atoms): 324 to 704 s each on 4 vCPUs (AMD EPYC, Intel Xeon).", "r²SCAN+rVV10 relaxation of the stack in our DFT code, 16 runs (183 atoms): 49 to 103 s each on 16 vCPUs (AMD EPYC, Intel Xeon)."]}